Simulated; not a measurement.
{"formula": "BiRhS", "space_group": "P2_13", "property": "point defect", "of": {"defect": "Br on S's site"}, "method": {"name": "DD-RSH-CAM supercell at one k-point, with the atoms held where r²SCAN left them after a search in PBEsol, and corrected for its size", "program": "VASP 6.6.1, with our DFT code for the band gap and the permittivities, and pydefect 0.10.1 for the correction", "known_error": "Seventeen donors' levels were 0.19 eV from measured ones on average, but the six deeper than 0.1 eV were 0.4 off and the worst 1.7."}, "notes": ["Charges from +1 to −1 were calculated, in a supercell of 48 atoms whose images lie 10.7 Å apart. There, at one mean-value k-point, away from Γ, VASP relaxed eight defect structures with PBEsol, and then, with r²SCAN, the best at each charge that the defect held. A relaxation stops, often at its first step in the second functional, once it is predicted to gain under 4 meV more in the first or 8 meV in the second, and that gain is counted. One that runs out of steps may have up to 50 meV left. The size correction (after Kumagai and Oba) uses a static permittivity of 32.", "Only the nearest neighbours are listed, so longer bonds may be left out.", "A shallow level's depth isn't the hybrid's own, since the model takes its mass and permittivity from the study in r²SCAN.", "The remaining notes are on the crystal's structure and ground state.", "Without spin–orbit coupling, the gap in r²SCAN of a compound of Pb, Bi or Po can be far wider than the real one, as it is in PbTe and Bi₂Te₃.", "With spin–orbit coupling a gap in r²SCAN is usually too narrow, so it needn't be nearer the real one than the gap without."], "caution": "Some of these results are doubtful; see the notes after them.", "structure": {"cell": {"a": 6.183}, "sites": [["Bi", "4a", 0.3723, 0.3723, 0.3723], ["Rh", "4a", 0.0205, 0.0205, 0.0205], ["S", "4a", 0.6185, 0.6185, 0.6185]], "relaxed_in": "r²SCAN", "starting_structure": "a calculated one from the Materials Project"}, "values": {"host_band_gap_eV": 0.76, "stable_charges": [1, 0], "further_charges_may_be_stable": true, "transition_levels": [{"charges": "+1/0", "above_valence_band_eV": 0.76, "below_conduction_band_eV": 0.0, "kind": "shallow donor"}]}, "ground_state": {"method": "r²SCAN", "program": "our DFT code", "energy_above_hull_meV_per_atom": 0, "magnetic_order": "none"}, "notes_on_the_results": {"notes": ["VASP then ran DD-RSH-CAM on two of the defect's structures and on the perfect cell, with the atoms held. Those are the states that were stable in r²SCAN or might become so, and the hybrid hasn't tested any other charge. The valence-band top is the perfect cell's highest level, moved by r²SCAN's step from its k-point to the true top, and the gap of 0.8 eV is DD-RSH-CAM's by our DFT code. These values leave out spin–orbit coupling, which narrows the ground state's gap by 0.14 eV. DD-RSH-CAM's share of exact exchange falls from 100% at short range to 4% at long range, which is the inverse of the crystal's electronic permittivity, and is half way between at 0.4 Å. Where a band edge is made of d levels whose shell isn't full, DD-RSH-CAM's gap can be far too wide: by 1 to 3 eV in the monoxides from MnO to NiO (Liu et al., 2020, J. Phys.: Condens. Matter 32, 015502). In our tests it is 0.7 eV too wide in TiO₂, whose shell is empty, and in LiCoO₂, whose cobalt has no moment, it is 6.5 eV where HSE06 gives 4.2.", "As the Fermi level rises through the gap, the defect's charge goes from +1 to 0. (+1/0) is shallow: no deeper state of its electron was found, and a hydrogen-like model with a calculated band mass of 0.66 free-electron masses binds it by under 0.01 eV. No negative state was found to be stable in the gap.", "Counting from the valence-band top, the study from r²SCAN's energies, in HSE06's gap of 0.9 eV, has (+1/0) shallow, under 0.01 eV from the conduction-band bottom by a hydrogen-like model.", "At a charge of +1, it has 3 Rh at 2.57 to 2.60 Å and 1 Bi at 2.86 Å, where S had 3 Rh at 2.47 Å and 1 Bi at 2.64 Å.", "In DD-RSH-CAM some of the charge is in a band at a charge of 0, so that state is left out.", "This method can miss carriers that trap themselves on low-spin Co in its oxides, so it may miss one on Rh here, and a shallow level may in truth be deep. At a charge of −1 the extra electrons spread widely from each of the search's usual starting structures that settled in PBEsol, whose conduction band lies too low. So four distorted starting structures were relaxed again at a k-point where that band lies 0.15 eV higher. None gave a settled structure with those electrons localised in the gap. A DX centre isn't ruled out.", "These further numbers aren't settled. A state at a charge of 0 isn't counted, since some of the charge is in a band. If it is counted, then by DD-RSH-CAM's own states, at +1 and 0, (+1/0) lies 0.12 eV below the conduction-band bottom. The energy of so spread an electron depends on the cell. At its one k-point, the perfect crystal's lowest empty level lies 0.12 eV above the conduction-band bottom, and the electron gains up to 0.09 eV by exchange with itself."]}, "run_times": {"this_property": ["Our DFT code, r²SCAN DFPT permittivity and Born charges with their ground state (12 atoms, 5×5×5 k-mesh, further k-points of its own for the field's response): 20 s on 16 vCPUs (AMD EPYC).", "Our DFT code, RPA@r²SCAN dielectric matrix at one q-point with its ground state (12 atoms, 4 k-points, 986 empty bands, 150 eV screening cutoff): 17 s on 16 vCPUs (AMD EPYC).", "Our DFT code, DD-RSH-CAM single point, 2 runs (12 atoms, 54 k-points): 40 to 45 s each on 16 vCPUs (AMD EPYC).", "Our DFT code, DD-RSH-CAM's screened stand-in single point with band energies (12 atoms, 54 k-points, bands at 4 k-points): 80 s on 16 vCPUs (AMD EPYC).", "Our DFT code, HSE06 single point with band energies (12 atoms, 54 k-points, bands at 4 k-points): 71 s on 16 vCPUs (AMD EPYC).", "Our DFT code, HSE06 single point (12 atoms, 54 k-points): 29 s on 16 vCPUs (AMD EPYC).", "Our DFT code, r²SCAN single point with band energies (12 atoms, 5×5×5 k-mesh, bands at 4 k-points): 12 s on 4 vCPUs (AMD EPYC).", "Our DFT code, r²SCAN DFPT Γ-point phonons, permittivity and Born charges with their ground state (12 atoms, 5×5×5 k-mesh, further k-points of its own for the field's response): 50 s on 16 vCPUs (AMD EPYC).", "pydefect, finite-size charge corrections, 8 runs: 2 s each on 4 vCPUs, summing to 16 s.", "Its runs, timed or not, include those on the perfect crystal, and the semilocal search for the defect's structures."]}}